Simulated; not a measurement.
{"formula": "SrInAlS4", "space_group": "Cmcm", "property": "large polarons", "method": {"name": "r²SCAN+rVV10, by Fröhlich's model and Feynman's solution of it, from the band masses, the Born charges and the vibrations at Γ, with the response to a field in r²SCAN", "program": "dft", "known_error": "In our tests on six simple semiconductors and halides, the electrons' coupling lay within 20% of the value that follows from measurements in five (listed by Devreese, arXiv:cond-mat/0004497) and was half of it in CuCl (whose measured phonon we took from memory), and holes, edges of d or f bands and compounds of Pb, Bi or Po weren't tested."}, "notes": ["Spin–orbit coupling is left out. Where an edge is made of the levels of In, other than s levels, it can change that carrier's mass severalfold, and the other values change with the mass.", "Masses are in electron masses, at the polar phonons' energy from each band edge, and α is the Fröhlich coupling. The model leaves out short-range forces, which can trap a carrier whatever its α.", "The remaining notes are on the crystal's structure and ground state.", "The gap in r²SCAN+rVV10 is typically 20 to 30% too narrow, by our tests."], "values": {"electron_frohlich_coupling": 1.5, "electron_polaron_binding_meV": 44, "electron_polaron_mass_m_e": 0.4, "hole_frohlich_coupling": 3.46, "hole_polaron_binding_meV": 114, "hole_polaron_mass_m_e": 5.1, "mean_longitudinal_polar_phonon_meV": 29}, "structure": {"cell": {"a": 7.829, "b": 11.825, "c": 7.798}, "sites": [["Sr", "4a", 0, 0, 0], ["In", "4c", 0, 0.3578, 0.25], ["Al", "4c", 0, 0.6383, 0.25], ["S", "8f", 0, 0.2486, 0.518], ["S", "8g", 0.2196, 0.5122, 0.25]], "relaxed_in": "r²SCAN+rVV10", "starting_structure": "a calculated one from the Alexandria database"}, "ground_state": {"method": "r²SCAN+rVV10", "program": "dft", "energy_above_hull_meV_per_atom": 97, "magnetic_order": "none"}, "notes_on_the_results": {"notes": ["ε∞ is 4.46 and ε₀ is 9.28, and 1/ε∞ − 1/ε₀, as a mean over directions, is 0.115. The longitudinal polar modes that screen most lie between 10 and 60 meV. One mean stands for them only roughly.", "Electrons, at Γ: the conductivity mass is 0.30, and α uses ⟨√m⟩² = 0.31. Summed over the polar modes, α is 1.50, and with a mean phonon of 29 meV the length √(ħ/2mω) is 20.5 Å. The polaron is bound by 44.4 meV, and its mass is 0.40.", "Holes, at Γ: the conductivity mass is 1.5, and α uses ⟨√m⟩² = 2.1. Summed over the polar modes, α is 3.46, and with a mean phonon of 31 meV the length √(ħ/2mω) is 7.7 Å. The polaron is bound by 114 meV, and its mass is 5.1. With the band's anisotropy, the coupling adds to the polaron's mass, to first order, as α = 5.38 would in a round band. By direction and band, the masses run from about 0.65 to 17 or more, so one mass stands for them only roughly.", "Each band within 0.12 eV of an edge is calculated out to 0.4 Å⁻¹ from it, and interpolated smoothly between the calculated directions. The conductivity mass is from the carriers' mean squared speed in those bands, by Boltzmann's weights. Their kT is set to two fifths of the phonons' energy, so that a parabolic band's current would be carried at that energy.", "For the coupling and the range of masses, a band is taken as a parabola in each direction, which understates α and the polaron's mass where it flattens further out. Where it doesn't reach the phonons' energy, the parabola is fitted where it comes nearest to that, and is rough. In the coupling, a split-off band counts by its Boltzmann factor at 300 K, or is left out if it's over 0.04 eV away and flat in some direction. A polaron's mass is the conductivity mass times the factor that Feynman's whole solution gives for the ellipsoid that best fits its band."]}, "run_times": {"this_property": ["r²SCAN+rVV10 finite-difference Γ-point phonons with their ground state (14 atoms, 48 k-points): 74 s on 16 vCPUs (Intel Xeon).", "r²SCAN DFPT permittivity and Born charges with their ground state (14 atoms, 48 k-points, further k-points of its own for the field's response): 37 s on 16 vCPUs (Intel Xeon).", "r²SCAN+rVV10 single point with band energies (14 atoms, 36 k-points, bands at 56 k-points): 15 s on 16 vCPUs (Intel Xeon).", "r²SCAN+rVV10 single point with band energies (14 atoms, 36 k-points, bands at 169 k-points): 61 s on 4 vCPUs (Intel Xeon).", "Together these used 38 vCPU-minutes."]}}